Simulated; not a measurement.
{"formula": "SrCa6Mg6", "space_group": "Immm", "property": "electric field gradients and quadrupole couplings", "method": {"name": "r²SCAN", "program": "dft", "known_error": "In our tests on 74 crystals, 83 quadrupole couplings of various elements lay typically 10% from the measured ones, and within 25% four times in five, though small ones can be far off."}, "notes": ["The gradients are for atoms at rest. Vzz is the tensor's principal value of largest size. A coupling is the size of eQVzz/h, for the isotope's tabulated quadrupole moment Q (Stone, IAEA, INDC(NDS)-0833, 2021). A site's number counts its element's sites in the structure's order."], "caution": "Some of these results are doubtful; see the notes after them.", "structure": {"cell": {"a": 6.556, "b": 11.514, "c": 11.649}, "sites": [["Sr", "2a", 0, 0, 0], ["Ca", "4g", 0, 0.347, 0], ["Ca", "4h", 0, 0.3147, 0.5], ["Ca", "4i", 0, 0, 0.34], ["Mg", "4j", 0.5, 0, 0.2321], ["Mg", "8k", 0.25, 0.25, 0.25]], "relaxed_in": "r²SCAN", "starting_structure": "a calculated one from the Alexandria database"}, "values": {"sites": {"Sr": {"Vzz_1e21_V_per_m2": -0.95, "asymmetry": 0.36, "isotope": "87Sr", "quadrupole_coupling_size_MHz": 6.99, "highest_NQR_line_MHz": 1.15}, "Ca1": {"Vzz_1e21_V_per_m2": 1.64, "asymmetry": 0.39, "isotope": "43Ca", "quadrupole_coupling_size_MHz": 1.61, "highest_NQR_line_MHz": 0.341}, "Ca2": {"Vzz_1e21_V_per_m2": 1.41, "asymmetry": 0.57, "isotope": "43Ca", "quadrupole_coupling_size_MHz": 1.39, "highest_NQR_line_MHz": 0.287}, "Ca3": {"Vzz_1e21_V_per_m2": 2.22, "asymmetry": 0.07, "isotope": "43Ca", "quadrupole_coupling_size_MHz": 2.19, "highest_NQR_line_MHz": 0.469}, "Mg1": {"Vzz_1e21_V_per_m2": 0.14, "asymmetry": 0.39, "Vzz_axis": "along c", "isotope": "25Mg", "quadrupole_coupling_size_MHz": 0.693, "highest_NQR_line_MHz": 0.202}, "Mg2": {"Vzz_1e21_V_per_m2": 0.24, "asymmetry": 0.86, "Vzz_axis": "towards a neighbouring Ca", "isotope": "25Mg", "quadrupole_coupling_size_MHz": 1.16, "highest_NQR_line_MHz": 0.314}}}, "ground_state": {"method": "r²SCAN", "program": "dft", "energy_above_hull_meV_per_atom": 54, "magnetic_order": "none"}, "notes_on_the_results": {"notes": ["At Mg1, a coarser mesh of k-points changes the gradient by 24%.", "At Mg2, a coarser mesh of k-points changes the gradient by 19%.", "At Sr, Ca1, Ca2 and Ca3, a coarser mesh of k-points may change the gradient by up to a quarter, or by 0.04 × 10²¹ V/m² where it is small.", "Where the asymmetry is near 1, Vzz's sign and axis say little."]}, "run_times": {"this_property": ["r²SCAN single point with electric field gradients, 2 runs (13 atoms): 8 s (256 k-points) and 17 s (500 k-points) on 16 vCPUs (AMD EPYC)."]}}